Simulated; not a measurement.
{"formula": "TlBiF4", "space_group": "P2_1/m", "property": "refractive index and optical absorption", "method": {"name": "r²SCAN by independent particles, moved to HSE06's gap, without excitons, local fields, phonons or spin–orbit coupling", "program": "dft", "known_error": "In our tests on 54 crystals with direct gaps over 1.2 eV, it missed the refractive index measured below the gap by 3% on average, while Abbe numbers were about a quarter too high, and absorption near the edge was often only half the measured."}, "notes": ["If p, d or f levels of Tl and Bi form a band edge, spin–orbit coupling mixes them, which can shrink the spread between polarisations.", "The onsets share the error of HSE06's gap. In our tests on ten halides of Tl or Pb, HSE06 without spin–orbit coupling missed the measured gap by 0.3 eV on average, either way.", "In our tests on five halides of Tl or Pb, HSE06's gap with the coupling was 0.4 to 1.0 eV narrower than the measured one.", "Coordinates of k are in the reciprocal axes of the conventional cell.", "The remaining notes are on the crystal's structure and ground state.", "Without spin–orbit coupling, the gap in r²SCAN of a compound of Pb, Bi or Po can be far wider than the real one, as it is in PbTe and Bi₂Te₃.", "With spin–orbit coupling a gap in r²SCAN is usually too narrow, so it needn't be nearer the real one than the gap without."], "caution": "Some of these results are doubtful; see the notes after them.", "values": {"refractive_index_at_long_wavelengths": 1.91, "electronic_permittivity": 3.65, "refractive_index_at_589_nm": 1.96, "refractive_index_at_589_nm_by_polarisation": {"at 25° from c": 1.89, "at 32° from a": 1.97, "along b": 2.01}, "birefringence_at_long_wavelengths": 0.096, "birefringence_at_589_nm": 0.115, "abbe_number": 27, "onset_of_direct_absorption_at_1_per_μm_eV": 4.98, "onset_above_band_gap_eV": 0.23, "onset_of_direct_absorption_at_10_per_μm_eV": 4.99, "direct_absorption_at_589_nm_per_μm": 0, "efficiency_of_an_ideal_solar_cell_0.5_μm_thick_by_direct_absorption_percent": 0.0}, "structure": {"cell": {"a": 6.321, "b": 3.726, "c": 8.386, "beta": 97.01}, "sites": [["Tl", "2e", 0.2464, 0.25, 0.1037], ["Bi", "2e", 0.2608, 0.25, 0.6112], ["F", "2e", 0.4714, 0.25, 0.8502], ["F", "2e", 0.4804, 0.25, 0.3872], ["F", "2e", 0.8448, 0.25, 0.2485], ["F", "2e", 0.8786, 0.25, 0.5767]], "relaxed_in": "r²SCAN", "starting_structure": "a calculated one from the Materials Project"}, "ground_state": {"method": "r²SCAN", "program": "dft", "energy_above_hull_meV_per_atom": 0, "magnetic_order": "none"}, "notes_on_the_results": {"notes": ["Every transition is moved up by 0.55 eV, which makes the least direct gap 4.98 eV, as in HSE06. The band gap in HSE06 is 4.75 eV, and without phonons nothing is absorbed between the two.", "The transition across r²SCAN's least direct gap, at a point near k = (0.04, 0.43, 0), is allowed: its Kane energy 2|p|²/m is 3.19 eV, as a mean over polarisations.", "Some polarisation reaches 1 per μm at 4.98 eV, and at 5.17 eV all of them do, a spread of 0.19 eV. The first polarisation lies along b and the last at 16° from c, 90° apart.", "Up to 12 eV, the mean ε₂, smoothed by 0.1 eV, has peaks of 3.5 at 5.1 eV, 3.5 at 6.1 eV, 4.7 at 7.1 eV and 5.8 at 8.5 eV.", "Spin–orbit coupling, which is left out, narrows the least direct gap by 0.22 eV, and may move the onsets by as much."]}, "run_times": {"this_property": ["HSE06 single point with band energies (12 atoms, 30 k-points, bands at 9 k-points): 17 s on 16 vCPUs (AMD EPYC).", "r²SCAN single point with independent-particle optics (12 atoms, 96 k-points, 48-point k-mesh for the optics, 97 bands, k·p interpolation between the k-points): 27 s on 4 vCPUs (Intel Xeon).", "r²SCAN single point with independent-particle optics (12 atoms, 96 k-points, 1 k-point for the optics, 23 empty bands): 13 s on 4 vCPUs (Intel Xeon).", "Together these used 7.2 vCPU-minutes."]}}